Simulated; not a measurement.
{"formula": "CaAg2TiF8", "space_group": "P2/m", "property": "band gap", "method": {"name": "HSE06, without phonons or spin–orbit coupling, but for the values that name the coupling", "program": "dft", "known_error": "In our tests on nine compounds of Cu with an early transition metal, HSE06 was usually too wide, by 0.3 eV on average, and in two such oxides of Ag it was within 0.25."}, "notes": ["Coordinates of k are in the reciprocal axes of the conventional cell."], "values": {"band_gap_eV": 3.42, "gap_type": "indirect", "valence_top_at": "zone-boundary point k = (0.5, 0, 0)", "conduction_bottom_at": "zone-boundary point k = (0.5, 0, −0.5)", "least_direct_gap_eV": 3.48, "least_direct_gap_at": "zone-boundary point k = (0.5, 0, 0)", "band_gap_with_spin_orbit_eV": 3.38}, "structure": {"cell": {"a": 4.711, "b": 6.807, "c": 5.661, "beta": 92.89}, "sites": [["Ag", "2i", 0, 0.259, 0], ["Ca", "1g", 0.5, 0, 0.5], ["Ti", "1h", 0.5, 0.5, 0.5], ["F", "2m", 0.1314, 0, 0.2539], ["F", "2n", 0.1768, 0.5, 0.2986], ["F", "4o", 0.3574, 0.2944, 0.6848]], "relaxed_in": "r²SCAN", "starting_structure": "a calculated one from the Alexandria database"}, "ground_state": {"method": "r²SCAN", "program": "dft", "energy_above_hull_meV_per_atom": 81, "band_gap_eV": 1.9, "magnetic_order": "none"}, "notes_on_the_results": {"notes": ["The gap with spin–orbit coupling is HSE06's, less the 0.04 eV that the coupling takes from the gap in r²SCAN on this structure."]}, "run_times": {"this_property": ["HSE06 single point with band energies (12 atoms, 48 k-points, bands at 6 k-points): 22 s on 16 vCPUs (AMD EPYC).", "r²SCAN+SOC single point with band energies (12 atoms, 48 k-points, with a search for the band edges over many further k-points): 10 s on 16 vCPUs (AMD EPYC).", "Together these used 8.5 vCPU-minutes.", "Of these, the runs added for a study of the band edges with spin–orbit coupling (methods run: r²SCAN+SOC) used 2.7 vCPU-minutes.", "A calculation may also rest on runs that weren't added for it."]}}